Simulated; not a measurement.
{"material": "amorphous SiO₂/largely crystalline HfO₂ with an oxide layer of 50% Nb and 50% Tm", "family": "dipole layers between amorphous silica and largely crystalline hafnia", "design": {"dopant": "Tm", "codopant": "Nb", "share": 50}, "added_cations_1e14_per_cm2": {"Nb": 3.63, "Tm": 3.63}, "method": "Learned potentials made this structure. NEP89 quenched the two films, and PET-MAD relaxed them, and then, with every mass set to 25 u, melted the middle of the stack at 5000 K, held it at 3200 K for 4.5 ps, cooled it to 1400 K in 9 ps and then to 100 K, and relaxed it. r²SCAN in our DFT code at 500 eV (PAW, Γ point, dipole correction) then relaxed it for up to 12 steps, towards 0.12 eV/Å. Atoms tagged 0 stayed where the potentials put them, and those tagged 2 moved as one body. The undoped stacks' and crystalline oxides' values were calculated beforehand in our DFT code, with the same PAW files. A threshold shift is the vacuum step of a blank, which is the same stack with a layer of HfO₂, less this stack's. The learned potential is poor for open 4f shells, so it melted Lu in place of Tm, and only the DFT relaxation tells the two apart. There Tm is trivalent, with its 4f electrons held in the core, so their levels are left out of the gap.", "check_against_measurements": "This method missed its check: for six elements, differences between mean shifts were 0.32 V off, where 0.25 was allowed and predicting no change gives 0.44. That supports a large change's direction, and not its size. The other quantities are unchecked. No measured shift was compared for Nb. No measured shift was compared for Tm.", "limits": "There is no silicon channel, gate metal or fixed charge, and the layer was put at the interface by hand. The potentials have no explicit long-range electrostatics. PET-MAD's energies favour large dipoles more than r²SCAN's do, so it probably exaggerates differences between layers. The slab's free faces can set its gap. The melt's height is fixed by an assumed volume for each oxide, which the added thickness mostly repeats.", "note": "This is one small glass. Its step scatters from glass to glass by 0.6 to 1.2 V, depending on the layer, so only the mean of many is a prediction. A state's shares are as our DFT code divides it among the atoms, and another division would give other shares.", "caution": "Some of these results are doubtful; see the notes after them.", "zero_of_the_shifts": "The blank only adds HfO₂ to HfO₂, which should shift nothing, yet its vacuum step lies 0.26 ± 0.05 V from that of the stack with no layer, for an unknown cause. So the zero of these shifts is unsure by about that much, and those from the blank were mostly more negative than the measured ones. This layer's mean shift is negative from the blank and positive from the stack with no layer, so the calculation doesn't show which way it moves a threshold.", "threshold_shift_of_all_cells_V": {"mean": -0.153, "standard_error": 0.073, "cells": 128, "mean_from_the_stack_with_no_layer": 0.112}, "r2SCAN": {"vacuum_step_hafnia_less_silica_eV": -1.339, "slab_gap_eV": 2.955, "highest_filled_state_shares": {"O": 0.95, "Si": 0.0, "Hf": 0.05, "Tm": 0.0, "Nb": 0.0}, "lowest_empty_state_shares": {"O": 0.32, "Si": 0.01, "Hf": 0.04, "Tm": 0.01, "Nb": 0.62}, "threshold_shift_V": 0.044, "largest_force_left_eV_per_angstrom": 0.172, "dopants": {"Nb": {"effective_coordination_number": 5.01, "oxygen_bond_angstrom": 1.948, "share_of_its_oxygens_on_Si": 0.18, "share_of_its_oxygens_on_Hf": 0.77}, "Tm": {"effective_coordination_number": 5.32, "oxygen_bond_angstrom": 2.196, "share_of_its_oxygens_on_Si": 0.53, "share_of_its_oxygens_on_Hf": 0.47}}, "Si_O_Si_bridges": 40, "oxygens_on_one_Si": 16, "O_O_bonds": 0}, "structure_from_the_learned_potentials": {"cell_angstrom": [10.5, 10.5, 29.0], "elements": "O O Si O O O O Si O O O Si O O O Si O Si Si O O O O O O O Si O Si Si O O O Si O O Si O Si O Si O O O O Si O O Si O Si O O O O Si O O Si O O Si Si O O Si Si O Si Si O O O O Hf O O O O O O O O O Hf Hf O Hf Hf O O Hf O Hf O O O Hf O Hf Hf O O O O O O Hf Hf O O O Hf Hf O O Hf O Hf O O Hf O O O Hf O O O O Hf Hf O Hf O O O Hf O O O O Hf Hf Tm O Nb O O O Nb Nb O O O Tm O O O O Tm O O O Tm Nb O O", "tags": "100010011000011001001011001001101010111110011001111100111000010011110011221211122212221211122112112121212221221112121211222212211112221121112121111111111111111111111111", "positions_angstrom": [[6.36, 9.222, 9.633], [10.329, 9.98, 5.248], [3.38, 1.358, 5.951], [6.757, 5.049, 8.144], [0.751, 9.333, 9.731], [6.169, 8.656, 5.447], [4.841, 9.188, 7.63], [3.626, 9.563, 11.72], [2.783, 2.397, 10.064], [3.032, 5.545, 5.022], [8.821, 7.913, 5.323], [7.364, 7.682, 5.991], [7.902, 3.769, 6.176], [8.213, 7.578, 10.186], [1.655, 2.082, 12.888], [0.332, 0.782, 6.066], [10.494, 8.426, 7.356], [3.947, 2.159, 9.003], [10.331, 9.633, 8.445], [9.469, 2.91, 8.172], [7.616, 0.487, 11.733], [4.723, 3.605, 8.772], [8.964, 4.296, 10.466], [5.026, 0.964, 9.379], [10.488, 4.592, 6.467], [1.016, 7.548, 5.057], [8.76, 2.918, 9.596], [3.54, 8.05, 5.685], [9.413, 3.357, 6.611], [7.787, 4.709, 11.556], [7.245, 5.31, 18.157], [0.295, 0.471, 7.669], [9.597, 1.93, 10.605], [10.304, 8.426, 5.726], [6.548, 1.544, 14.371], [1.853, 0.997, 5.63], [0.619, 9.179, 11.329], [9.625, 7.564, 16.092], [5.327, 2.443, 14.989], [4.821, 1.639, 16.31], [1.616, 5.619, 13.766], [9.912, 2.078, 5.744], [6.963, 6.157, 5.687], [7.169, 2.738, 9.408], [1.017, 4.661, 8.992], [3.625, 4.202, 5.788], [1.872, 6.428, 7.188], [2.081, 9.173, 12.024], [7.684, 8.565, 9.018], [3.807, 9.379, 10.131], [6.186, 4.058, 9.285], [10.283, 10.407, 11.925], [3.558, 1.579, 7.558], [3.666, 2.724, 5.099], [3.887, 0.582, 12.357], [4.979, 9.866, 9.11], [1.384, 6.747, 16.598], [4.324, 0.111, 5.484], [2.386, 6.914, 5.704], [5.187, 4.408, 6.156], [7.48, 7.823, 7.59], [8.713, 7.511, 11.724], [4.714, 9.126, 6.028], [2.556, 3.998, 7.012], [10.312, 7.834, 11.738], [9.094, 1.0, 11.897], [3.118, 1.606, 13.374], [2.39, 7.087, 13.905], [6.7, 4.818, 6.533], [1.29, 4.928, 7.424], [8.41, 6.018, 12.24], [8.777, 9.76, 8.866], [6.395, 5.623, 23.913], [1.145, 8.377, 22.153], [0.986, 8.121, 15.153], [1.136, 5.649, 21.961], [2.641, 0.922, 14.811], [4.752, 8.74, 12.543], [10.128, 6.654, 19.019], [4.648, 8.379, 22.141], [4.647, 0.404, 21.956], [6.395, 0.373, 23.909], [7.233, 7.485, 16.747], [2.892, 5.624, 23.907], [9.897, 9.497, 22.45], [8.143, 1.66, 23.546], [2.752, 8.935, 15.824], [8.143, 6.909, 23.543], [0.5, 1.339, 14.505], [10.248, 1.266, 19.14], [8.189, 1.744, 16.31], [4.645, 1.662, 23.54], [4.643, 3.128, 22.15], [4.767, 9.122, 19.627], [5.1, 9.781, 15.143], [9.894, 8.062, 23.978], [5.201, 7.268, 19.504], [8.072, 4.176, 19.489], [6.392, 8.064, 23.965], [4.614, 5.396, 19.798], [4.644, 6.914, 23.534], [7.696, 9.424, 15.022], [6.392, 2.814, 23.974], [7.895, 2.193, 19.061], [1.14, 3.125, 22.15], [9.892, 5.62, 23.913], [8.15, 8.374, 22.153], [1.125, 10.24, 19.401], [9.89, 4.244, 22.443], [9.891, 2.812, 23.971], [6.125, 3.797, 15.424], [9.953, 4.26, 20.306], [9.336, 8.158, 18.035], [2.891, 4.245, 22.443], [1.923, 4.738, 15.151], [2.898, 8.063, 23.964], [8.102, 3.208, 14.595], [9.898, 0.372, 23.922], [10.418, 5.122, 16.08], [2.863, 4.482, 20.343], [2.892, 2.813, 23.97], [2.898, 9.496, 22.439], [8.15, 0.398, 21.965], [4.646, 5.649, 21.958], [4.954, 9.856, 17.777], [1.143, 1.66, 23.542], [2.899, 0.372, 23.907], [8.129, 9.884, 18.088], [8.296, 5.225, 15.439], [6.499, 9.857, 20.292], [6.218, 5.598, 16.521], [6.394, 4.245, 22.444], [8.141, 3.121, 22.15], [1.141, 6.911, 23.542], [10.09, 3.356, 15.091], [0.493, 9.161, 17.89], [8.142, 5.648, 21.961], [1.045, 5.368, 19.724], [4.576, 4.745, 17.841], [2.855, 9.47, 20.229], [1.14, 0.402, 21.961], [9.806, 9.502, 20.242], [6.401, 9.497, 22.439], [8.264, 0.35, 19.868], [6.7, 0.077, 16.503], [0.134, 6.243, 14.254], [9.605, 2.113, 17.507], [0.286, 9.879, 14.607], [6.29, 6.769, 14.522], [6.255, 4.302, 20.348], [2.855, 5.608, 17.147], [7.922, 7.562, 14.935], [1.357, 4.487, 17.793], [4.292, 6.406, 16.083], [1.7, 4.922, 12.351], [4.32, 7.862, 14.52], [6.384, 4.832, 10.713], [2.752, 6.455, 18.806], [9.413, 3.949, 17.672], [9.289, 1.708, 13.38], [6.488, 10.065, 13.201], [7.953, 8.352, 12.883], [2.506, 0.425, 17.925], [4.205, 2.719, 13.851], [1.266, 3.618, 10.751], [3.549, 0.031, 16.471], [0.503, 1.466, 16.527], [7.602, 3.681, 12.759]]}, "structure_after_r2SCAN": {"cell_angstrom": [10.5, 10.5, 29.0], "elements": "O O Si O O O O Si O O O Si O O O Si O Si Si O O O O O O O Si O Si Si O O O Si O O Si O Si O Si O O O O Si O O Si O Si O O O O Si O O Si O O Si Si O O Si Si O Si Si O O O O Hf O O O O O O O O O Hf Hf O Hf Hf O O Hf O Hf O O O Hf O Hf Hf O O O O O O Hf Hf O O O Hf Hf O O Hf O Hf O O Hf O O O Hf O O O O Hf Hf O Hf O O O Hf O O O O Hf Hf Tm O Nb O O O Nb Nb O O O Tm O O O O Tm O O O Tm Nb O O", "tags": "100010011000011001001011001001101010111110011001111100111000010011110011221211122212221211122112112121212221221112121211222212211112221121112121111111111111111111111111", "positions_angstrom": [[6.346, 9.158, 9.655], [10.329, 9.98, 5.248], [3.38, 1.358, 5.951], [6.757, 5.049, 8.144], [0.762, 9.274, 9.702], [6.169, 8.656, 5.447], [4.841, 9.188, 7.63], [3.573, 9.439, 11.64], [2.825, 2.321, 10.064], [3.032, 5.545, 5.022], [8.821, 7.913, 5.323], [7.364, 7.682, 5.991], [7.902, 3.769, 6.176], [8.217, 7.462, 10.105], [1.588, 1.917, 12.763], [0.332, 0.782, 6.066], [10.494, 8.426, 7.356], [3.985, 2.134, 8.997], [10.331, 9.633, 8.445], [9.469, 2.91, 8.172], [7.546, 0.416, 11.622], [4.723, 3.605, 8.772], [8.943, 4.261, 10.469], [5.072, 0.938, 9.352], [10.488, 4.592, 6.467], [1.016, 7.548, 5.057], [8.734, 2.901, 9.577], [3.54, 8.05, 5.685], [9.413, 3.357, 6.611], [7.76, 4.641, 11.558], [6.982, 5.05, 18.079], [0.295, 0.471, 7.669], [9.556, 1.87, 10.552], [10.304, 8.426, 5.726], [6.457, 1.341, 14.261], [1.853, 0.997, 5.63], [0.586, 9.079, 11.289], [9.483, 7.295, 15.818], [5.247, 2.254, 14.878], [4.725, 1.446, 16.197], [1.598, 5.444, 13.654], [9.912, 2.078, 5.744], [6.963, 6.157, 5.687], [7.148, 2.734, 9.386], [1.009, 4.627, 8.973], [3.625, 4.202, 5.788], [1.872, 6.428, 7.188], [2.037, 9.081, 11.985], [7.681, 8.536, 9.018], [3.764, 9.349, 10.051], [6.178, 4.062, 9.28], [10.204, 10.296, 11.838], [3.558, 1.579, 7.558], [3.666, 2.724, 5.099], [3.878, 0.439, 12.289], [4.988, 9.84, 9.104], [1.331, 6.369, 16.424], [4.324, 0.111, 5.484], [2.386, 6.914, 5.704], [5.187, 4.408, 6.156], [7.48, 7.823, 7.59], [8.702, 7.406, 11.636], [4.714, 9.126, 6.028], [2.556, 3.998, 7.012], [10.296, 7.718, 11.686], [9.027, 0.899, 11.799], [3.049, 1.46, 13.264], [2.261, 6.964, 13.801], [6.7, 4.818, 6.533], [1.29, 4.928, 7.424], [8.371, 5.954, 12.273], [8.778, 9.736, 8.897], [6.198, 4.82, 23.477], [0.948, 7.574, 21.717], [0.88, 7.929, 15.154], [0.939, 4.846, 21.525], [2.56, 0.742, 14.682], [4.674, 8.553, 12.419], [9.914, 5.951, 18.303], [4.452, 7.576, 21.705], [4.45, -0.4, 21.52], [6.198, -0.43, 23.473], [7.196, 7.199, 16.608], [2.695, 4.821, 23.471], [9.7, 8.694, 22.014], [7.946, 0.857, 23.11], [2.662, 8.733, 15.735], [7.946, 6.106, 23.107], [0.425, 1.127, 14.392], [10.06, 0.694, 18.923], [8.248, 1.357, 16.037], [4.448, 0.858, 23.104], [4.446, 2.324, 21.714], [4.599, 8.526, 19.254], [4.948, 9.641, 14.955], [9.697, 7.258, 23.542], [4.981, 6.661, 19.075], [7.868, 3.748, 19.221], [6.195, 7.261, 23.529], [4.396, 4.761, 19.388], [4.447, 6.11, 23.098], [7.501, 9.158, 14.864], [6.195, 2.011, 23.538], [7.748, 1.7, 18.735], [0.943, 2.321, 21.714], [9.695, 4.816, 23.477], [7.954, 7.57, 21.716], [0.989, 9.686, 19.046], [9.693, 3.44, 22.007], [9.694, 2.009, 23.534], [6.085, 3.575, 15.308], [9.802, 3.596, 19.909], [9.099, 7.728, 17.814], [2.694, 3.442, 22.007], [2.274, 4.528, 14.877], [2.701, 7.26, 23.528], [8.064, 3.002, 14.516], [9.701, -0.432, 23.486], [10.127, 4.998, 16.125], [2.671, 3.685, 19.905], [2.695, 2.01, 23.534], [2.7, 8.693, 22.003], [7.953, -0.405, 21.529], [4.449, 4.846, 21.521], [4.83, 9.556, 17.549], [0.946, 0.857, 23.106], [2.702, -0.431, 23.471], [7.996, 9.512, 17.719], [8.131, 5.042, 15.326], [6.376, 9.13, 19.892], [6.105, 5.39, 16.383], [6.198, 3.442, 22.008], [7.944, 2.317, 21.714], [0.944, 6.108, 23.106], [10.026, 3.201, 15.037], [0.353, 8.676, 17.458], [7.945, 4.845, 21.525], [0.958, 4.7, 19.293], [4.399, 4.217, 17.407], [2.647, 8.75, 19.829], [0.943, -0.401, 21.525], [9.58, 8.769, 19.751], [6.204, 8.693, 22.003], [8.098, -0.155, 19.499], [6.569, -0.12, 16.313], [0.114, 5.872, 14.22], [9.53, 1.77, 17.337], [0.219, 9.672, 14.472], [6.142, 6.568, 14.364], [5.996, 3.541, 19.94], [2.767, 5.123, 16.701], [7.795, 7.325, 14.693], [1.143, 3.968, 17.38], [4.215, 6.302, 16.078], [1.662, 4.794, 12.22], [4.197, 7.695, 14.413], [6.371, 4.827, 10.711], [2.585, 5.782, 18.576], [9.043, 3.574, 17.433], [9.228, 1.581, 13.281], [6.371, 9.93, 13.039], [7.881, 8.272, 12.724], [2.372, 0.109, 17.815], [4.13, 2.568, 13.752], [1.21, 3.467, 10.69], [3.445, -0.158, 16.333], [0.496, 1.21, 16.402], [7.564, 3.566, 12.704]]}, "notes_on_the_results": {"known_limit": "Where our DFT code holds a lanthanide's 4f shell in the core, it uses pslibrary's PAW files with an added f projector. That projector was set by agreement with VASP, so a repeat in VASP isn't wholly independent. "}, "run_times": ["melt and quench of 2 cells with the learned potential PET-MAD, 64 runs (168 atoms): 2,195 to 6,364 s each on 4 vCPUs (AMD EPYC, Intel Xeon).", "r²SCAN relaxation in our DFT code, 128 runs (168 atoms): 156 to 834 s each on 16 vCPUs (AMD EPYC, Intel Xeon).", "HSE06 single point in our DFT code, 4 runs (168 atoms): 662 to 961 s each on 16 vCPUs (AMD EPYC)."]}